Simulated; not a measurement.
{"formula": "Ca2Pt3InAl4", "space_group": "P-4m2", "property": "optical response and colour of a metal", "method": {"name": "r²SCAN", "program": "dft", "known_error": "In our tests on 21 metals, its reflectance near 633 nm missed the measured one by 4 percentage points in the median, but by 19 to 28 in copper, TiN and AuAl₂, and in an earlier test by 38 in VN."}, "notes": ["The spectrum is that of independent particles, without local fields or spin–orbit coupling. The free electrons' damping isn't calculated, but taken as 0.1 eV. The transitions between bands are smeared by 0.1 eV, and their lifetimes, which would smooth peaks and dips, are left out.", "A reflectance is a flat surface's at normal incidence, and the colour is that of its mirror reflection in daylight. They and ε are means over polarisations. The film is free-standing and has that mean ε, and the sunlight is AM1.5G. The sphere is far smaller than the wavelength, and a value for a range is a mean over photon energy.", "The lowest plasmon is taken as the first energy at which ε₁ rises through zero with an ε₂ under 2, or under 5 if that zero is sharp. The strongest peak of energy loss can lie far higher. Over 8 eV ε₁ often grazes zero, so the plasmon can be many eV wide, and another zero could have counted. Its energy hasn't been tested against measurement."], "structure": {"cell": {"a": 4.244, "c": 10.864}, "sites": [["Ca", "2g", 0, 0.5, 0.2573], ["Pt", "1a", 0, 0, 0], ["Pt", "2g", 0, 0.5, 0.6258], ["In", "1b", 0.5, 0.5, 0], ["Al", "1c", 0.5, 0.5, 0.5], ["Al", "1d", 0, 0, 0.5], ["Al", "2g", 0, 0.5, 0.8528]], "relaxed_in": "r²SCAN", "starting_structure": "a calculated one from the Alexandria database"}, "values": {"unscreened_plasma_energy_of_free_electrons_eV": 5.16, "least_unscreened_plasma_energy_over_polarisations_eV": 3.58, "polarisation_of_plasmon_and_onset": "across c", "lowest_plasmon_eV": 13.96, "interband_onset_eV": null, "reflectance_percent": {"450 nm": 58, "550 nm": 67, "633 nm": 69, "650 nm": 69}, "permittivity_at_633_nm": {"ε1": -12, "ε2": 15}, "interband_ε2": {"0.5 eV": 63, "0.75 eV": 40, "1 eV": 35, "1.25 eV": 26, "1.5 eV": 20, "2 eV": 14, "3 eV": 5.4, "5 eV": 5.9}, "plasmonic_quality_−ε1/ε2_at_633_nm": 0.81, "colour_CIELAB": {"L*": 85, "a*": -1, "b*": 7, "C*": 7}, "sunlight_absorbed_by_an_opaque_piece_percent": 31, "daylight_through_a_10_nm_film_percent": 32, "width_of_hyperbolic_range_eV": 0.0, "absorption_of_a_small_sphere_in_water_um2_per_um3": {"400 to 700 nm": 28, "700 to 1350 nm": 4.4}, "mean_interband_ε2_from_800_to_2500_nm": 35}, "ground_state": {"method": "r²SCAN", "program": "dft", "energy_above_hull_meV_per_atom": 91, "magnetic_order": "none"}, "notes_on_the_results": {"notes": ["The free electrons' plasma energy is 5.16 eV (5.8 across c and 3.6 along c). The plasmon is given for light polarised across c, where the crystal conducts best. That polarisation's ε₁ first rises through zero at 7.50 eV, but with an ε₂ of 3.6 that is too damped to count as a plasmon. With such a loss a zero counts only if its width is under a fifth of its energy, and this one's width is more than that energy. The lowest zero that is sharp, or has little loss, is the plasmon at 13.96 eV.", "Up to 8 eV, the mean ε₂ of the transitions between bands has a local peak of 8.1 at 4.4 eV. For light polarised across c, the ε₂ of the transitions between bands is already over 1 at 0.3 eV, the lowest energy that is looked at, so no onset is given. A clear window, in which it stays under 1 just above the plasmon, is looked for only where the plasmon lies under 5 eV.", "Between 0.5 and 5 eV, a small sphere of it in water absorbs with its most prominent peak at 3.04 eV, where its cross-section for each volume is 58 μm² per μm³ and ε is −1.8 + 4.8i for the polarisation that absorbs most. By 5 eV that cross-section has risen further, to 83. The sphere's plasmon needs ε₁ near −3.5 and a small ε₂.", "From 3.18 eV to 4.17 eV, ε₁ is negative for one polarisation and positive for another. But to count as hyperbolic it has to be larger in size than ε₂ in both, and no such range is 0.05 eV wide. Within that stretch it comes nearest at 3.29 eV, where ε is −1.6 + 5.7i across c and 1.5 + 5.1i along c."]}, "run_times": {"this_property": ["r²SCAN single point with independent-particle optics (10 atoms, 294 k-points, 147-point k-mesh for the optics, 136 bands, k·p interpolation between the k-points): 84 s on 4 vCPUs (AMD EPYC)."]}}